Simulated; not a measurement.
{"property": "capture of carriers at a defect's level", "host": "α-Al₂O₃", "formula": "Al2O3", "space_group": "R-3c", "defect": "N on a site of O next to a vacancy of O", "symbol": "N_O–v_O", "level": "(+3/+2)", "method": "Every value is calculated by DFT, and not measured, in our plane-wave PAW DFT code. Each is under its method's name: the screened hybrid HSE06; DD-r²SCAN, which is r²SCAN with a share of 1/ε∞ = 0.322 of unscreened exact exchange; the middle-range hybrid HISS; or plain r²SCAN, whose gap is too narrow. The cell has 190 sites, on r²SCAN's lattice, with one mean-value k-point and smooth cutoffs centred on 510 eV (HSE06 and HISS) and 540 eV (DD-r²SCAN and r²SCAN). Each charge's start came from a search of many sites, shapes and spins in r²SCAN and HSE06, on an earlier build. HSE06 relaxed those starts. To find two states that a downhill path joins, one charge's structure is then given the other charge and relaxed. Each method relaxed both states at those spins, and followed each along the line through the minima, with closed shells kept unpolarised. Lower electronic states were searched for at both minima's structures, and not at the other points. The points take a looser SCF tolerance than the default, which moved a test's energy by under 0.2 meV. Where the carrier leaves its orbital on the defect, the difference of the two curves is extended as a straight line. Levels have Kumagai and Oba's correction (Phys. Rev. B 89, 195205), and count from that method's own band edges. The ions beyond the cell are added, as a second vibration that a point charge displaces, to the relaxation energies, Huang–Rhys factors, light, barriers and cross-sections. Cross-sections follow Alkauskas, Yan and Van de Walle (Phys. Rev. B 90, 075202), on each method's anharmonic curves. All take HSE06's electron–phonon coupling with the bands within 26 meV of the edge, uncorrected for the cell's charge, and a point charge's Sommerfeld factor at HSE06's harmonic mean mass. That analysis is by our own code. There is no spin–orbit coupling, dispersion term, vibrational entropy or narrowing of the gap by vibrations.", "lab_check": {"result": "This kind missed most of the marks that were set before it was compared with measurements. Only its levels passed. The figures are HSE06's, mostly for Si, Ge and GaN, and no gate oxide or silicon nitride was checked.", "levels": "Passed in HSE06 and DD-r²SCAN, and missed in the other two. 55 of 57 were found, and missed by 0.13 eV on average (10% of the gap), and by up to 0.67. DD-r²SCAN's missed by 0.13, HISS's by 0.18 and r²SCAN's by 0.28. Differences within a host missed by 0.14 eV, which is 90% of their mean size, though those over 0.2 eV had the right sign in 93% of pairs. The only three in oxides (Ga₂O₃ and ZnO) were all about 0.4 eV too shallow (34 to 71% of their depth). HSE06's gaps of GaN and AlN are 8% too narrow, and the other hybrids' 5 to 16% too wide. Oxides' gaps may be further off.", "relaxation_energies": "Missed. 20 were too large by 0.17 eV on average (53% of the measured mean), as an offset and not a factor, and the other hybrids' were larger still. In GaN about 0.07 eV of that comes from how the measured ones are defined. Changes within a host were good to 28%, and those over 0.1 eV had the right sign in 96% of pairs. Ten phonon energies were 37% too low, largely as they leave out the ions beyond the cell.", "light": "Missed. All 16 energies were too low, by 0.45 eV on average (17%; DD-r²SCAN's missed by 12% and HISS's by 11%) and by up to 1.3 in ZnO, though changes over 0.2 eV within a host all had the right sign. Ten widths in GaN were within 11% on average, but their order was unreliable.", "cross_sections": "Missed badly. 30 of 44 got a value. The 16 that release under three times their relaxation energy were off by a median factor of 10, and by up to 10⁵. The other 14 were off by a median factor of about 6,000, and by up to 10¹⁰ or more, nearly all too low, as were all 7 at attractive centres.", "barriers": "Missed. The cross-sections' own had a value for only 11, which missed by 0.02 eV on average, or as much as their size. Of the 16 classical barriers on the curves, 8 were under 0.1 eV, and the rest were 0.12 to 2.3 eV. So a high barrier or a small cross-section here doesn't show that the real capture is slow."}, "known_error": "A random sample, of 69 levels of 25 defects, was repeated in HSE06 in a cell about twice as large, at one k-point. In gaps over 2 eV the levels moved by 0.3% of the gap on average, the relaxation energies by 1.5% of their mean and the barriers by 5% of theirs. In narrower gaps those were 1.3%, 7% and 27%, the last mostly in a few cases. Cross-sections typically moved under twofold, but at worst by over 10⁵ (in Ge). By the later, fuller set of those repeats, about one in nine distances between the minima, and one in seven Huang–Rhys factors, moved by 10% or more. Searching 26 crossings in all coordinates changed their barriers by about 20% of their mean, and lowered 5 by over 0.1 eV. In a small cell, VASP's HSE06 repeated 172 sums of the two relaxation energies to 0.3% of their mean in the wider gaps, and to 0.5% in the narrower. In one more it ended in another electronic state, and was 55% higher. A barrier that rests on an extended curve is rough. Searching 61 defects again, with three times the random moves, found a lower state at 7 of their 183 stable charges (4%).", "definitions": "Q is the mass-weighted distance along the straight line from the higher charge's minimum (x = 0) to the lower's (x = 1). A charge's relaxation energy is its energy at the other's structure above its own minimum. Its phonon energy is from the cell's curvature along Q about that minimum, and its Huang–Rhys factor counts the phonons in its relaxation. A barrier on the curves is the least classical energy at which the two states meet, with the carrier at its band's edge. Tunnelling or a crossing off the line can make a real activation energy far lower, and a repulsive centre's field adds to it. Marcus's is (released − λ)²/4λ, for the mean relaxation energy λ, where the two are within twofold. A capture is inverted if it releases more than the final charge's relaxation energy. Light's energies are vertical ones, between the level and that band's edge. They're given where they lie in the gap and both charges keep the carrier on the defect, and don't show that it glows. A width is at half height, for a Gaussian. It takes one vibration along the line for all those in the cell, and so is narrower than they would give wherever soft and stiff ones both take part. A cross-section is for direct capture by many phonons alone, into one final structure, and is the coefficient over √(3kT/m), with the density-of-states mass. It leaves out capture through excited or hydrogen-like states, other vibrations, Auger capture and light, so a real one can be far larger. The carrier is taken to be in its band, though many oxides trap holes by themselves. A host's atom between the sites, with an empty site beside it, has sometimes just swung aside by about 1 Å, with its bonds whole. A small v is a vacancy.", "notes_with_values_in_HSE06_unless_they_name_another_method": ["Some of these results are doubtful; see the notes after them."], "band_gap_eV": {"HSE06": 8.11, "DD-r²SCAN": 10.15, "HISS": 9.45, "r²SCAN": 7.15}, "level_above_valence_band_eV": {"HSE06": 1.26, "DD-r²SCAN": 2.17, "HISS": 1.86, "r²SCAN": 0.22}, "distance_between_the_minima_u½Å": {"HSE06": 6.13, "DD-r²SCAN": 6.16, "HISS": 6.18, "r²SCAN": 6.06}, "longest_move_of_an_atom_Å": {"HSE06": 1.34, "DD-r²SCAN": 1.36, "HISS": 1.36, "r²SCAN": 1.32}, "part_of_each_relaxation_energy_from_ions_beyond_the_cell_eV": 0.39, "states": [{"charge": 3, "net_spin_μB": 0, "structure_in_HSE06": "One N lies between the sites, with 1 O at 1.52 Å and 2 Al at 1.80 Å. A 4-fold site of O is empty, 1.44 Å from the N. A 4-fold site of O is empty, 1.45 Å from the N. The two empty sites are 2.53 Å apart.", "relaxation_energy_eV": {"HSE06": 2.69, "DD-r²SCAN": 3.18, "HISS": 3.26, "r²SCAN": 1.79}, "phonon_energy_meV": {"HSE06": 45, "DD-r²SCAN": 46, "HISS": 47, "r²SCAN": 42}, "Huang_Rhys_factor": {"HSE06": 55.0, "DD-r²SCAN": 64.0, "HISS": 64.0, "r²SCAN": 37.0}}, {"charge": 2, "net_spin_μB": 1, "structure_in_HSE06": "One N lies on a 4-fold site of O, with 4 Al at 1.92 to 2.06 Å and 1 O at 2.45 Å. A 4-fold site of O is empty, 2.40 Å from the N.", "relaxation_energy_eV": {"HSE06": 4.58, "DD-r²SCAN": 4.94, "HISS": 4.97, "r²SCAN": 4.63}, "phonon_energy_meV": {"HSE06": 55, "DD-r²SCAN": 56, "HISS": 56, "r²SCAN": 54}, "Huang_Rhys_factor": {"HSE06": 80.0, "DD-r²SCAN": 85.0, "HISS": 85.0, "r²SCAN": 82.0}}], "electron_capture": {"reaction": "N_O–v_O(+3) + e⁻ → N_O–v_O(+2)", "centre": "attractive", "energy_released_eV": {"HSE06": 6.85, "DD-r²SCAN": 7.98, "HISS": 7.59, "r²SCAN": 6.93}, "barrier_on_the_curves_eV": {"HSE06": "not found, as the level stops moving", "DD-r²SCAN": "not found, as the level stops moving", "HISS": "not found, as the level stops moving", "r²SCAN": "not found, as the level stops moving"}, "Marcus's_barrier_eV": {"HSE06": 0.71, "DD-r²SCAN": 0.95, "HISS": 0.73}, "emitted_light_eV": {"HSE06": 2.27, "DD-r²SCAN": 3.04, "HISS": 2.62, "r²SCAN": 2.3}, "its_width_at_0_K_eV": {"r²SCAN": 0.54}, "no_cross_section": "The curves give none."}, "hole_capture": {"reaction": "N_O–v_O(+2) + h⁺ → N_O–v_O(+3)", "centre": "repulsive", "energy_released_eV": {"HSE06": 1.26, "DD-r²SCAN": 2.17, "HISS": 1.86, "r²SCAN": 0.22}, "Marcus's_barrier_eV": {"HSE06": 0.39, "DD-r²SCAN": 0.22, "HISS": 0.31}, "absorbed_light_that_frees_the_carrier_eV": {"HSE06": 5.84, "DD-r²SCAN": 7.11, "HISS": 6.82, "r²SCAN": 4.85}, "doubts_on_the_cross_section": "A point charge overstates the repulsion of so heavy or weakly screened a carrier.", "direct_multiphonon_cross_section_at_300_K_cm²": {"HSE06": "under 1e-24", "DD-r²SCAN": "under 1e-24", "HISS": "under 1e-24", "r²SCAN": "under 1e-24"}, "in_HSE06": {"coupling_eV_per_u½Å": 0.023, "coupling_taken_at": "N_O–v_O(+3)", "Sommerfeld_factor_at_300_K": 5.9e-06}}, "agreement_between_methods": {"the_level_lies": {"in the gap's lower half": "HSE06, DD-r²SCAN, HISS and r²SCAN"}, "the_electron's_capture_is": {"inverted": "HSE06, DD-r²SCAN, HISS and r²SCAN"}, "the_hole's_capture_is": {"not inverted": "HSE06, DD-r²SCAN, HISS and r²SCAN"}, "range_of_λ_among_the_hybrids_as_percent_of_its_mean": 12}, "atoms_in_HSE06": {"orbital_that_takes_the_carrier": "By Löwdin's projections at x = 0.5 and one k-point, which can make like atoms differ, it has 55% on N1 (mostly p) and 27% on O1 (mostly p), and 1% on the half of the atoms that is furthest from the defect.", "bonds_and_near_distances_that_change_most_Å_from_+3_to_+2": ["Al5–N1 3.058 → 1.925", "Al3–N1 3.056 → 1.999", "N1–O1 1.516 → 2.452", "Al2–Al1 3.609 → 2.946", "Al1–O1 2.353 → 1.972", "Al2–O1 2.351 → 1.974", "Al2–N1 1.804 → 2.064", "Al6–Al1 3.029 → 3.143", "Al6–Al2 4.022 → 3.912"], "shortest_distances_between_a_vacancy's_neighbours_Å": ["Al–Al 3.01 → 3.08 (2.79 in the perfect crystal)", "Al–Al 3.03 → 3.14 (2.79 in the perfect crystal)", "Al–Al 3.61 → 2.95 (2.65 in the perfect crystal)", "Al–Al 3.64 → 3.74 (3.22 in the perfect crystal)", "Al–Al 4.02 → 3.91 (3.50 in the perfect crystal)", "Al–Al 4.03 → 3.97 (3.50 in the perfect crystal)"], "columns": "atom | place at x = 0, in Å from the defect's middle | move to x = 1, in Å | moments at x = 0 and 1, in μB | Bader charges likewise", "nearest_atoms": ["N1 | 0.47 0.00 0.00 | -0.73 1.13 0.07 | 0.00 0.70 | -1.37 -1.73", "O1 | 1.99 0.00 0.00 | -0.10 -0.05 -0.02 | 0.00 0.02 | -1.16 -1.72", "Al1 | 0.47 0.01 1.80 | 0.12 0.11 -0.34 | 0.00 0.02 | 2.56 2.56", "Al2 | 0.48 -0.02 -1.81 | 0.08 0.06 0.33 | 0.00 0.04 | 2.56 2.56", "Al3 | 0.59 2.90 0.97 | -0.10 -0.11 -0.08 | 0.00 0.02 | 2.57 2.58", "Al4 | 0.59 -2.91 -0.97 | 0.01 -0.09 -0.03 | 0.00 0.00 | 2.57 2.56", "Al5 | -2.08 1.38 -0.98 | 0.17 -0.01 0.09 | 0.00 0.03 | 2.57 2.58", "Al6 | -2.08 -1.38 0.98 | -0.04 0.00 0.01 | 0.00 0.00 | 2.57 2.56", "O2 | -1.23 -0.11 2.20 | 0.09 -0.02 -0.10 | 0.00 0.05 | -1.74 -1.70"]}, "curves_in_HSE06": {"columns": "x | Q in u½Å | the cell's energy in eV above its own minimum, of N_O–v_O(+3) | of N_O–v_O(+2). Brackets mark a point that the curve leaves out, as one charge's electrons are changing their state there or before it, and a dash one that wasn't obtained.", "points": ["-0.49 | -3.03 | 2.564 | 7.215", "-0.36 | -2.20 | 1.388 | 5.947", "-0.24 | -1.47 | 0.609 | 5.082", "-0.13 | -0.80 | 0.173 | 4.548", "0.00 | 0.00 | 0.000 | 4.184", "0.10 | 0.61 | 0.087 | 3.979", "0.20 | 1.23 | 0.314 | 3.594", "0.30 | 1.84 | 0.628 | 2.987", "0.40 | 2.45 | 0.981 | 2.353", "0.50 | 3.07 | 1.335 | 1.762", "0.60 | 3.68 | 1.660 | 1.232", "0.70 | 4.29 | 1.930 | 0.774", "0.80 | 4.90 | 2.124 | 0.397", "0.90 | 5.52 | 2.233 | 0.117", "1.00 | 6.13 | 2.297 | 0.000", "1.11 | 6.83 | 2.538 | 0.207", "1.19 | 7.30 | 2.930 | 0.618", "1.28 | 7.85 | 3.681 | 1.408", "1.37 | 8.42 | 4.814 | 2.597"]}, "host_crystal": {"primitive_cell_Å": ["-4.7596 0.0000 0.0000", "2.3798 -4.1219 0.0000", "-2.3798 1.3740 4.3321"], "supercell_matrix": [[-2, -3, -1], [0, 2, -1], [3, 0, -1]], "nearest_image_Å": 12.7, "means_over_directions_in_r²SCAN": {"optical_permittivity": 3.1, "static_permittivity": 10.1, "mean_longitudinal_optical_phonon_meV": 108}, "masses_of_one_band_and_valley_in_HSE06": {"electron": {"density_of_states": 0.38, "harmonic_mean": 0.38}, "hole": {"density_of_states": 2.1, "harmonic_mean": 0.9}}}, "notes_on_the_results": {"notes_with_values_in_HSE06_unless_they_name_another_method": ["In N_O–v_O(+3), N has left its site.", "At the other charge's structure N_O–v_O(+3) has a lower electronic state than the one whose values are given: by 0.44 eV in HSE06 (net spin 2 μB), 0.73 eV in DD-r²SCAN (net spin 2 μB), 0.63 eV in HISS (net spin 2 μB) and 0.41 eV in r²SCAN (net spin 2 μB).", "This N_O–v_O(+2) lies 0.22 eV above the lowest that was found at that charge, and so is metastable. The level between the two charges' lowest states is at 1.04 eV from the valence band's edge.", "In HSE06, DD-r²SCAN, HISS and r²SCAN the level stops moving along the line before it reaches the conduction band. An excited state, which an extended curve may follow, or other motions could still take it there, so this doesn't show that electrons are captured slowly.", "In HSE06, DD-r²SCAN, HISS and r²SCAN the carrier moves to other atoms on the way to the conduction band, and the curves follow it. Its first orbital might still reach the band.", "In HSE06, DD-r²SCAN, HISS and r²SCAN an atom moves by over 0.6 Å, so one straight vibration describes the change only roughly.", "In r²SCAN the relaxation energy of N_O–v_O(+3) is from a calculated point that the curves leave out, where the carrier has partly spread. The extended curve passes above it, at 2.08 eV, since the spreading lowers that point and the extension can overshoot."]}, "run_times": ["HSE06 relaxation and search for lower electronic states in our DFT code, 4 runs (189 atoms): 17 to 40 s each on one H100.", "HSE06 in our DFT code: both charges' relaxations, the points of both curves, and the searches for lower electronic states (189 atoms): 236 s on one H100.", "HSE06 relaxation of the perfect supercell, and band edges in the primitive cell, in our DFT code (190 atoms): 22 s on one H200.", "HSE06 electron–phonon couplings with the band edges in our DFT code (189 atoms): 47 s on one H100.", "DD-r²SCAN in our DFT code: both charges' relaxations, the points of both curves, and the searches for lower electronic states (189 atoms): 312 s on one H100.", "DD-r²SCAN relaxation of the perfect supercell, and band edges in the primitive cell, in our DFT code (190 atoms): 14 s on one H200.", "HISS in our DFT code: both charges' relaxations, the points of both curves, and the searches for lower electronic states (189 atoms): 294 s on one H100.", "HISS relaxation of the perfect supercell, and band edges in the primitive cell, in our DFT code (190 atoms): 28 s on one H200.", "r²SCAN in our DFT code: both charges' relaxations, the points of both curves, and the searches for lower electronic states (189 atoms): 894 s on 32 vCPUs (AMD EPYC 9755).", "r²SCAN relaxation of the perfect supercell, and band edges in the primitive cell, in our DFT code (190 atoms): 12 s on 32 vCPUs (AMD EPYC)."]}